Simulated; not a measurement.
{"formula": "Na2CdRh2O6", "space_group": "C2/m", "property": "magnetic ordering temperature, exchange couplings and magnons", "method": {"name": "r²SCAN linear response, with a classical Monte Carlo", "program": "The DFT code and UppASD 6.0.2"}, "notes": ["These values belong to the calculated collinear order, which may well not be the real one, and another order would have others.", "The spins are turned slightly, with all the electrons free to relax, and the energy is mapped on E = −Σ J e·e over pairs of unit vectors, so a positive J favours parallel spins.", "The Curie–Weiss temperature is much rougher than an ordering temperature, and can have the wrong sign where couplings compete.", "A coupling's neighbours are the number of such pairs that an atom of its first site has, on average.", "An element's sites are numbered as they come in the structure.", "The remaining notes are on the crystal's structure and ground state.", "Without a U, r²SCAN can turn an insulating oxide or halide with moments into a metal.", "r²SCAN can give a metal moments that are too large, or that the real one lacks, and can choose the wrong order."], "caution": "Some of these results are doubtful; see the notes after them.", "structure": {"cell": {"a": 5.321, "b": 9.538, "c": 5.683, "beta": 108.11}, "sites": [["Na", "4g", 0, 0.1626, 0], ["Cd", "2c", 0, 0, 0.5], ["Rh", "4h", 0, 0.3361, 0.5], ["O", "4i", 0.3027, 0, 0.2972], ["O", "8j", 0.2457, 0.1892, 0.6974]], "relaxed_in": "r²SCAN", "starting_structure": "a calculated one from the Alexandria database"}, "values": {"curie_temperature_K": 169, "mean_field_temperature_K": 338, "curie_weiss_temperature_K": 338, "model_keeps_the_order": true, "magnon_bandwidth_meV": 337, "spin_wave_stiffness_meV_Å2": 202, "exchange_stiffness_pJ_per_m": 1.2, "mean_spins_with_what_they_induce_μB": {"Rh": 1.0}, "chief_couplings": [{"pair": "Rh–Rh", "distance_Å": 3.13, "neighbours": 3, "J_meV": 26.8}, {"pair": "Rh–Rh", "distance_Å": 5.46, "neighbours": 4, "J_meV": 1.6}, {"pair": "Rh–Rh", "distance_Å": 5.68, "neighbours": 2, "J_meV": 0.45}, {"pair": "Rh–Rh", "distance_Å": 6.17, "neighbours": 2, "J_meV": 1.1}, {"pair": "Rh–Rh", "distance_Å": 6.41, "neighbours": 1, "J_meV": 1.7}]}, "ground_state": {"method": "r²SCAN", "program": "dft", "energy_above_hull_meV_per_atom": 71, "magnetic_order": "ferromagnetic", "kind_of_order_is_decided_in_this_method": false}, "notes_on_the_results": {"notes": ["An oxide or a halide without a gap is often a false metal, whose couplings can be far from the real crystal's.", "In this calculation it is a metal. The moments on O1 (0.14 μB) and O2 (0.12 μB) count as induced, and not as spins. Induced moments are by Hirshfeld's partitioning.", "All of one atom's couplings add up to: Rh +87.3 meV. The model fades them out between 12 and 24 Å, and each sum is of the faded ones, though the chief couplings are given whole.", "In the model this order is stable against every small turn, so no spiral, canting or other order lies lower.", "Moments this small change their size as they turn, which the model leaves out, so the temperatures may be wrong by a factor of two or more.", "The magnons are from linear spin-wave theory without anisotropy. Their stiffness is the geometric mean of three principal values that run from 76 to 450 meV Å². The higher magnons would be broadened by the electrons' spin flips. The model holds these small moments at a fixed size, so its magnons may be far off.", "The response is on a k-mesh of 800 points, with a smearing of 0.1 eV.", "A metal's distant couplings converge slowly. In our test on 142 metals of up to 16 atoms, by the force theorem, a k-mesh 1.5 times as fine, with the couplings faded out by 36 Å, changed the mean-field temperature by a median 1%. It changed those stiffnesses and magnon speeds that we would give as values by a median 3%, and one in ten by over 14%, and it reversed the order's stability against small turns in 9 of the metals.", "The remaining notes are on the crystal's structure and ground state.", "The magnetic order is undecided, since the lowest states are too close to rank with confidence.", "The ground state leaves out spin–orbit coupling, which is strong on Rh, and can change or remove the moments, and with them the order and any gap."]}, "run_times": {"this_property": ["r²SCAN single point (11 atoms, 5×5×5 k-mesh, spin-polarised, light settings): 21 s on 4 vCPUs (Intel Xeon).", "r²SCAN single point with exchange couplings (11 atoms, 800 k-points, spin-polarised): 5.2 min on 16 vCPUs (Intel Xeon).", "UppASD, classical Heisenberg Monte Carlo temperature scan with the model's ground state and spin waves (2 spins and 857 couplings per cell, supercells of some thousands of spins): 5.6 min on 2 vCPUs (AMD EPYC).", "Together these used 95 vCPU-minutes."]}}